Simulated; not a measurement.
{"formula": "Er2Mn2O7", "space_group": "Fd-3m", "property": "electronic permittivity and Born charges", "method": {"name": "HSE06 perturbation theory, with the ions held, on the structure from r²SCAN+U (U = 1.7 eV on Mn), in its magnetic order", "program": "our DFT code", "known_error": "In our tests of HSE06 on 15 magnetic insulators, beside four in which it gave no value or didn't finish, the electronic permittivity was typically 6% from the measured one, and no crystal's mean error was much over 10%, except in two compounds of Eu, whose values were 20 and 51% too high, but no tested crystal had 4f in the core."}, "notes": ["The indices and the reflectance, at normal incidence, hold well below the gap and above the vibrations, and the polarisability is by Clausius and Mossotti's relation.", "Tensors have x along a and y in the plane of a and b, and a Born tensor is that of the atom at its site's listed position, with a row for each direction of the field. An element's sites are numbered in the structure's order.", "The structure's stability wasn't tested in HSE06.", "The remaining notes are on the crystal's structure and ground state.", "Er is calculated as trivalent, with its 4f electrons held in the core, so their moment and levels are left out. Its PAW file is pslibrary's, regenerated with an added f projector that was set by agreement with VASP.", "In our tests on oxides, the gap in r²SCAN with a U missed measured ones by 0.5 eV on average, and was about as often too wide as too narrow.", "r²SCAN+U can choose the wrong magnetic order, or give one to a crystal that really has none."], "values": {"electronic_permittivity": 6.12, "refractive_index": 2.47, "principal_refractive_indices": [2.475, 2.475, 2.475], "birefringence": 0.0, "reflectance_below_the_gap": 0.18, "electronic_polarisability_Å3_per_formula_unit": 18.0, "electronic_permittivity_tensor": [[6.12, 0, 0], [0, 6.12, 0], [0, 0, 6.12]], "born_charges_e": [{"site": "Er", "mean": 3.89, "tensor": [[3.89, 0.03, 0.03], [0.03, 3.89, 0.03], [0.03, 0.03, 3.89]]}, {"site": "Mn", "mean": 4.94, "tensor": [[4.94, -0.25, -0.25], [-0.25, 4.94, -0.25], [-0.25, -0.25, 4.94]]}, {"site": "O1", "mean": -2.63}, {"site": "O2", "mean": -2.5, "tensor": [[-1.74, 0, 0], [0, -2.88, -1.41], [0, -1.41, -2.88]]}]}, "structure": {"origin_choice": 2, "cell": {"a": 9.847}, "sites": [["Er", "16c", 0, 0, 0], ["Mn", "16d", 0.5, 0.5, 0.5], ["O", "8a", 0.125, 0.125, 0.125], ["O", "48f", 0.4202, 0.125, 0.125]], "relaxed_in": "r²SCAN+U (U = 1.7 eV on Mn)", "starting_structure": "a measured one from the Crystallography Open Database"}, "ground_state": {"method": "r²SCAN+U", "program": "our DFT code", "energy_above_hull_meV_per_atom": 0, "magnetic_order_without_4f_moments": "ferromagnetic"}, "notes_on_the_results": {"notes": ["Our DFT code puts the error of ε∞ from its k-points at 0.3, or 4.9% of its mean, which is within the 5% that we allow."]}, "run_times": {"this_property": ["Our DFT code, HSE06 single point (22 atoms, 16 k-points, spin-polarised): 48 s on 16 vCPUs (AMD EPYC).", "Our DFT code, HSE06 DFPT permittivity and Born charges with their ground state (22 atoms, 16 k-points, 32-point k-mesh for the field's response in a reduced basis, 2×2×2 k-mesh for the exact exchange in that response, spin-polarised): 36 min on 16 vCPUs (AMD EPYC).", "Together these used 9.8 vCPU-hours."]}}